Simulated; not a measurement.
{"material": "amorphous Ge₃₁Se₄₄Te₂₅", "family": "selector and phase-change alloys", "design": {"base": "Se", "second": "Ge", "second_percent": 31, "third": "Te", "third_percent": 25, "fourth": null, "fourth_percent": 0}, "nominal_atomic_percent": {"Ge": 31.0, "Se": 44.0, "Te": 25.0}, "method": "One cell of this glass, which learned potentials quenched from the melt and DFT then relaxed. One cell's values scatter about the glass's. The melts were cooled under a load, which was chosen to bring six trial glasses near their measured densities. So fast a quench leaves more disorder than a real glass has, and the composition may really crystallise or unmix. VASP then calculated the cells in r²SCAN+rVV10 at one k-point, without spin. A cell counts as relaxed if no force is over 0.15 eV/Å. A learned potential proposes how the ions follow a strain or a field, and directions in which it slides are pinned. That can leave one cell's modulus a fifth too high. The moduli are Voigt's averages, an upper bound. Neighbours are counted within 0.4 Å of the sum of their covalent radii but not across four-membered rings, and their means are over the atoms. The mean bond length averages each kind of bond's median. The formation energy is from the elements' crystals and molecules, whose runs had their own cutoff and k-meshes, with no correction. The electrons' responses are plain r²SCAN's. The spectrum is of independent electrons on a finer mesh, with the empty bands raised by HSE06's shift. Tauc's line is fitted where α is 100,000 to 400,000 per cm. The index is at 1550 nm, from that spectrum alone. The index leaves out the defects' absorption, below the Tauc gap or under 0.25 eV in r²SCAN. A nearly gapless cell's index can be a fifth from the others'.", "check_against_measurements": {"summary": "Against measurements on chalcogenide films and glasses, this method's mean error, and its root-mean-square error in a change, were: density 3% low and 4% (32 cases, and 1 with no value); Young's modulus 14% low and 20% (32 cases); index 7% high and 11% (18 cases); dielectric constant κ 4% high and 24% (8 cases, and 2 with no value); Tauc gap 22% low and 29% (27 cases). Over amorphous materials of all sorts, they were 1% high and 2% for 50 bond lengths, and 1% high and 13% for 53 coordination numbers. Between like materials the Tauc gap did no better than predicting no change. There were too few cases to judge dielectric constant κ. No formation energy or thermal conductivity was compared.", "properties": {"density": {"bar": "met", "least_change_taken_as_resolved": "10%"}, "Young's modulus": {"bar": "missed, with an error in a change of 20%, against a bar of 13% and 44% for predicting no change", "least_change_taken_as_resolved": "22%"}, "refractive index": {"bar": "missed, with an error in a change of 11%, against a bar of 3.5% and 22% for predicting no change", "least_change_taken_as_resolved": "13%"}, "mean bond length": {"bar": "missed, with an error in a change of 2.7% among films, against a bar of 2% and 22% for predicting no change", "least_change_taken_as_resolved": "4%"}, "mean coordination number": {"bar": "missed, with an error in a change of 13% (15% among films), against a bar of 10% and 69% for predicting no change", "least_change_taken_as_resolved": "17%"}}, "failed": {"Tauc gap, between like materials": "an error in a change of 29%, against a bar of 9% and 24% for predicting no change"}}, "atoms_in_the_cell": {"Ge": 31, "Se": 44, "Te": 25}, "density_g_per_cm3": 4.701, "youngs_modulus_gpa": 17.66, "mean_coordination": 2.64, "mean_bond_length_angstrom": 2.493, "formation_energy_ev_per_atom": -0.114, "bulk_modulus_gpa": 13.524, "shear_modulus_gpa": 6.886, "failures": [], "structure_from_the_learned_potential": {"cubic_cell_side_angstrom": 14.54, "positions_angstrom": {"Ge": [[8.134, 0.816, 3.1], [14.206, 12.933, 2.052], [5.64, 7.594, 6.697], [1.536, 0.502, 9.43], [3.655, 3.08, 10.293], [8.323, 2.888, 0.6], [9.786, 7.236, 2.463], [8.996, 12.728, 12.064], [9.804, 4.474, 4.038], [6.84, 4.598, 8.638], [14.297, 0.429, 5.329], [1.192, 9.071, 1.748], [0.384, 2.94, 12.01], [7.648, 12.864, 5.852], [8.715, 7.702, 8.63], [4.722, 11.41, 7.939], [0.159, 11.51, 9.198], [5.647, 11.547, 11.441], [12.526, 13.367, 10.854], [8.506, 9.212, 5.286], [6.263, 5.291, 12.371], [12.088, 9.038, 9.513], [13.838, 7.643, 14.024], [2.479, 6.289, 5.528], [12.438, 9.685, 0.286], [0.571, 1.664, 3.367], [8.226, 1.928, 6.59], [0.167, 3.803, 5.897], [2.663, 1.829, 13.663], [9.785, 1.374, 12.26], [5.41, 8.466, 12.898]], "Se": [[7.738, 0.222, 12.039], [14.158, 0.703, 1.432], [2.554, 3.967, 6.024], [13.297, 10.577, 10.968], [9.772, 9.352, 9.946], [1.15, 6.912, 0.849], [10.264, 12.853, 10.074], [6.207, 8.921, 4.804], [1.137, 0.65, 12.157], [4.905, 5.197, 9.971], [1.223, 3.682, 14.102], [7.437, 0.645, 0.83], [6.47, 8.452, 8.729], [3.356, 7.641, 7.303], [14.185, 1.888, 7.185], [4.254, 6.427, 13.51], [12.592, 3.375, 11.941], [13.284, 13.258, 8.452], [9.168, 3.544, 13.009], [7.935, 5.972, 3.351], [11.509, 6.081, 3.633], [7.365, 7.508, 12.03], [13.671, 5.629, 6.952], [9.532, 9.508, 3.141], [6.087, 12.729, 9.47], [3.365, 0.552, 0.992], [4.725, 13.022, 13.132], [13.498, 9.454, 2.5], [8.833, 5.514, 9.601], [13.988, 3.723, 3.63], [9.586, 7.427, 6.431], [12.309, 5.809, 14.499], [6.767, 1.981, 4.681], [7.154, 2.277, 8.698], [3.652, 6.751, 3.566], [7.729, 10.738, 12.219], [3.824, 1.293, 8.821], [5.305, 12.906, 5.981], [4.562, 2.487, 12.418], [8.932, 14.321, 7.218], [8.929, 11.043, 6.699], [1.416, 3.92, 10.113], [4.177, 9.667, 11.25], [8.42, 13.069, 3.577]], "Te": [[5.915, 3.584, 1.216], [0.081, 7.16, 5.132], [10.241, 3.561, 6.428], [5.028, 9.574, 0.775], [0.364, 7.033, 11.723], [11.791, 0.044, 4.82], [11.417, 0.396, 14.05], [5.907, 12.182, 0.686], [12.232, 12.185, 3.555], [12.56, 6.636, 10.424], [11.468, 1.702, 10.243], [10.228, 12.487, 14.33], [10.079, 6.985, 14.403], [2.103, 10.782, 14.509], [14.066, 11.872, 14.186], [10.287, 2.392, 2.438], [1.995, 12.451, 3.236], [2.804, 9.23, 3.772], [2.473, 12.484, 9.834], [0.611, 9.561, 7.558], [3.113, 2.174, 2.944], [6.14, 6.284, 1.068], [12.48, 9.598, 7.022], [6.264, 5.135, 6.197], [1.115, 12.847, 5.846]]}}, "structure_relaxed_by_dft": {"cubic_cell_side_angstrom": 14.659, "positions_angstrom": {"Ge": [[8.342, 1.004, 3.15], [14.149, 13.124, 1.932], [5.83, 7.733, 6.748], [1.41, 0.447, 9.625], [3.576, 3.064, 10.351], [8.613, 3.262, 0.727], [10.053, 7.075, 2.801], [8.972, 12.728, 12.141], [9.717, 4.375, 4.6], [6.732, 4.608, 8.62], [14.396, 0.55, 5.173], [1.213, 9.293, 1.801], [0.38, 2.896, 12.255], [7.853, 12.989, 5.901], [8.74, 7.745, 8.82], [4.746, 11.527, 7.805], [14.584, 11.557, 9.231], [5.546, 11.63, 11.364], [12.596, 13.685, 11.008], [8.768, 9.294, 5.391], [5.9, 5.263, 12.381], [12.219, 8.79, 9.697], [13.951, 7.527, 14.389], [2.731, 6.462, 5.359], [12.474, 9.593, 0.485], [0.658, 1.711, 3.196], [8.512, 1.904, 6.856], [0.426, 3.884, 5.778], [2.756, 1.819, 13.791], [9.8, 1.295, 12.445], [5.013, 8.417, 12.899]], "Se": [[7.803, 0.155, 11.982], [14.319, 0.776, 1.255], [2.825, 4.11, 5.787], [13.502, 10.34, 11.017], [9.919, 9.251, 10.195], [1.312, 7.098, 0.997], [10.459, 12.706, 10.316], [6.431, 9.217, 4.989], [1.184, 0.61, 12.337], [4.624, 5.128, 9.669], [1.347, 3.676, 14.293], [7.292, 1.203, 1.053], [6.541, 8.615, 8.832], [3.515, 7.79, 7.194], [14.616, 1.945, 7.081], [3.794, 6.429, 13.158], [12.686, 3.187, 12.439], [13.177, 13.324, 8.511], [9.231, 3.499, 13.025], [7.873, 6.257, 3.281], [11.586, 5.953, 4.166], [7.165, 7.541, 12.487], [14.116, 5.705, 6.903], [9.944, 9.439, 3.307], [6.035, 12.808, 9.38], [3.536, 0.55, 0.974], [4.605, 13.145, 13.004], [13.673, 9.663, 2.628], [8.632, 5.535, 9.746], [14.231, 3.791, 3.548], [9.716, 7.474, 6.65], [12.745, 5.569, 0.446], [7.104, 2.073, 4.899], [7.078, 2.291, 8.733], [3.918, 7.098, 3.432], [7.613, 10.773, 12.121], [3.732, 1.118, 9.09], [5.506, 12.926, 5.872], [4.616, 2.57, 12.498], [8.973, 14.346, 7.497], [9.298, 11.222, 6.635], [1.303, 3.856, 10.274], [4.068, 9.763, 11.157], [8.509, 13.336, 3.599]], "Te": [[6.288, 4.595, 0.574], [0.284, 7.247, 5.033], [10.769, 3.16, 6.805], [4.675, 9.681, 0.588], [0.3, 6.837, 12.063], [11.748, 0.379, 4.782], [11.35, 0.145, 14.212], [5.765, 12.225, 0.402], [12.012, 12.663, 3.325], [12.626, 6.416, 10.712], [11.651, 1.71, 10.51], [9.891, 12.51, 14.551], [10.333, 6.533, 0.239], [1.897, 10.937, 14.497], [13.9, 11.903, 14.24], [10.572, 2.409, 2.67], [1.802, 12.664, 3.204], [2.947, 9.525, 3.748], [2.251, 12.538, 9.859], [0.548, 9.77, 7.475], [3.216, 2.253, 2.83], [7.263, 7.152, 0.85], [12.541, 9.207, 7.144], [6.534, 5.311, 6.154], [0.577, 12.817, 5.678]]}}, "run_times": ["melt and quench on a learned NEP in LAMMPS, and an anneal on PET-MAD-S 1.6, 6 runs (100 atoms): 1,242 to 1,302 s each on 4 vCPUs (AMD EPYC).", "r²SCAN+rVV10 relaxation in VASP, 6 runs (100 atoms): 890 to 2,050 s each on 16 vCPUs (AMD EPYC, Intel Xeon).", "r²SCAN response to a field in VASP, 4 runs (100 atoms): 1,478 to 4,305 s each on 16 vCPUs (AMD EPYC, Intel Xeon).", "r²SCAN+rVV10 force constants in VASP, 4 runs (100 atoms): 478 to 943 s each on 16 vCPUs (AMD EPYC, Intel Xeon).", "r²SCAN+rVV10 elastic constants in VASP, 6 runs (100 atoms): 647 to 2,067 s each on 16 vCPUs (AMD EPYC, Intel Xeon).", "HSE06 levels in VASP, 4 runs (100 atoms): 209 to 350 s each on 16 vCPUs (AMD EPYC).", "r²SCAN optical spectrum in VASP, 4 runs (100 atoms): 425 to 1,311 s each on 16 vCPUs (AMD EPYC, Intel Xeon)."]}